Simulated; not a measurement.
{"formula": "Ca2AlTiSi2O9F", "space_group": "P-1", "property": "band gap", "method": {"name": "HSE06, without phonons or spin–orbit coupling, but for the values that name the coupling", "program": "dft"}, "notes": ["HSE06's band edges were sought on its k-mesh, at points where the ground state's bands lie at or near their edges, and where its own levels pointed to a narrower gap. So a place that symmetry doesn't fix is usually taken from those bands, and is only rough.", "Coordinates of k are in the reciprocal axes of the conventional cell."], "structure": {"cell": {"a": 5.388, "b": 6.99, "c": 10.32, "alpha": 106.65, "beta": 94.03, "gamma": 104.35}, "sites": [["Ca", "2i", 0.0024, 0.0847, 0.3319], ["Ca", "2i", 0.4986, 0.5844, 0.8357], ["Al", "1a", 0, 0, 0], ["Al", "1c", 0, 0.5, 0], ["Ti", "1f", 0.5, 0, 0.5], ["Ti", "1h", 0.5, 0.5, 0.5], ["Si", "2i", 0.023, 0.5902, 0.3353], ["Si", "2i", 0.4725, 0.9066, 0.1526], ["O", "2i", 0.0589, 0.4063, 0.8188], ["O", "2i", 0.1277, 0.8264, 0.442], ["O", "2i", 0.2344, 0.4589, 0.3391], ["O", "2i", 0.2449, 0.5392, 0.628], ["O", "2i", 0.2509, 0.9773, 0.8835], ["O", "2i", 0.26, 0.0385, 0.1486], ["O", "2i", 0.3544, 0.6644, 0.0524], ["O", "2i", 0.3911, 0.2155, 0.4662], ["O", "2i", 0.4447, 0.0977, 0.6926], ["F", "2i", 0.0988, 0.2844, 0.0356]], "relaxed_in": "r²SCAN", "starting_structure": "a calculated one from the Materials Project"}, "values": {"band_gap_eV": 4.87, "gap_type": "indirect, but nearly direct", "valence_top_at": "near k = (0.12, −0.07, 0.14)", "conduction_bottom_at": "Γ", "least_direct_gap_eV": 4.88, "least_direct_gap_at": "near k = (0.07, −0.01, 0.14)", "band_gap_with_spin_orbit_eV": 4.87}, "ground_state": {"method": "r²SCAN", "program": "dft", "energy_above_hull_meV_per_atom": 3, "band_gap_eV": 3.64, "magnetic_order": "none"}, "notes_on_the_results": {"notes": ["At their nearest, the two edges' k-points lie 0.17 Å⁻¹ apart.", "Spin–orbit coupling doesn't change the gap in r²SCAN on this structure, and so is taken not to change HSE06's."], "on_the_method": {"known_error": "In our tests on 35 oxides of early transition metals to which it gave over 4 eV, HSE06's gap was always wider than the measured one, mostly an edge of absorption, by 1.0 eV on average."}}, "run_times": {"this_property": ["HSE06 single point with band energies (32 atoms, 18 k-points, bands at 9 k-points): 29 s on 16 vCPUs (AMD EPYC).", "r²SCAN+SOC single point with band energies (32 atoms, 30 k-points, with a search for the band edges over many further k-points): 30 s on 16 vCPUs (AMD EPYC).", "Together these used 16 vCPU-minutes.", "Of these, the runs added for a study of the band edges with spin–orbit coupling (methods run: r²SCAN+SOC) used 8.0 vCPU-minutes.", "A calculation may also rest on runs that weren't added for it."]}}